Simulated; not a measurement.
{"formula": "Sc5Mg2Ir2Pd", "space_group": "P4/mbm", "property": "plasma frequency and Fermi velocity", "method": {"name": "r²SCAN", "program": "The DFT code and BoltzTraP2 26.3.1", "known_error": "In our tests on 28 metals, its plasma frequencies missed the measured ones by 13% in the median and were mostly too high, most of all in the magnets Fe and FeSn, at 1.7 and 2.6 times the measured."}, "notes": ["BoltzTraP2 interpolated the bands from 6253 irreducible k-points. The sums over the Fermi surface are at 300 K, without spin–orbit coupling. The plasma frequency is Drude's, unscreened. All electrons are taken to have one mean free path λ, which isn't calculated. Correlations that make electrons heavier are left out."], "structure": {"cell": {"a": 11.064, "c": 3.382}, "sites": [["Sc", "2c", 0, 0.5, 0.5], ["Sc", "8j", 0.069, 0.1981, 0.5], ["Mg", "4g", 0.1761, 0.6761, 0], ["Ir", "4g", 0.3654, 0.8654, 0], ["Pd", "2a", 0, 0, 0]], "relaxed_in": "r²SCAN", "starting_structure": "a calculated one from the Alexandria database"}, "values": {"plasma_frequency_eV": 2.59, "rms_fermi_velocity_1e5_m_per_s": 2.32, "resistivity_times_mean_free_path_1e-16_ohm_m2": 20.5, "lowest_plasma_frequency_eV": 1.94, "highest_plasma_frequency_eV": 3.55, "resistivity_times_mean_free_path_along_best_axis_1e-16_ohm_m2": 14.4, "resistivity_times_mean_free_path_along_worst_axis_1e-16_ohm_m2": 25.9}, "ground_state": {"method": "r²SCAN", "program": "dft", "energy_above_hull_meV_per_atom": 87, "magnetic_order": "none"}, "notes_on_the_results": {"notes": ["The plasma frequency is 1.94 eV in the ab plane and 3.55 along c, with a root mean square of 2.59. On their own k-mesh, these sums have 0.99 states per eV and atom at the Fermi level.", "The resistivity times λ is 25.9 × 10⁻¹⁶ Ω m² in the ab plane and 14.4 along c, with a harmonic mean of 20.5."]}, "run_times": {"this_property": ["r²SCAN single point with band energies, 25 runs (20 atoms, 108 k-points): from 12 s (bands at 66 k-points) to 2.0 min (bands at 695 k-points) on 16 vCPUs, summing to 28 min.", "BoltzTraP2, band interpolation and Boltzmann transport, 6 runs (20 atoms): from 3 s (12 bands, 30 irreducible k-points) to 47 s (14 bands, 2,340 irreducible k-points) on 4 vCPUs (Intel Xeon), summing to 76 s.", "BoltzTraP2, band interpolation and Boltzmann transport (20 atoms, 14 bands, 6,253 irreducible k-points): 3.2 min on 32 vCPUs (Intel Xeon).", "Together these used 9.4 vCPU-hours."]}}